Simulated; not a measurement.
{"formula": "NaNO2", "space_group": "Imm2", "property": "the optical frequencies, with the atoms that move in each", "method": {"name": "lattice dynamics at Γ, starting from the crystal as relaxed in RPBE", "program": "our DFT code", "run_in": "RPBE", "as_run": ["Our DFT code calculated the vibrations at Γ by perturbation theory in RPBE, for the relaxed crystal."], "in_general": "The harmonic frequencies at the zone centre of the primitive cell are calculated in the ground state's own method and magnetic order, for a metal or an insulator. They leave out the longitudinal shift, anharmonicity and the rest of the zone, so they can't show that a crystal is stable. Against 15 or more crystals' measurements, r²SCAN's and HSE06's highest frequency was typically 2 or 3% off, more if soft. Our DFT code gives the force constants, or VASP the forces on displaced atoms, from which our own scripts take them. The scripts impose the crystal's symmetry and the acoustic sum rule, and find the modes."}, "notes": ["Our DFT code calculated the vibrations at Γ by perturbation theory in RPBE, for the relaxed crystal."], "values": {"lowest_optical_vibration_at_Γ_in_cm⁻¹": 104, "highest_vibration_at_Γ_without_the_longitudinal_shift_in_cm⁻¹": 1295}, "structure": {"cell": {"a": 3.831, "b": 5.586, "c": 5.755}, "sites": [["Na", "2a", 0, 0, 0], ["N", "2a", 0, 0, 0.4637], ["O", "4d", 0, 0.1918, 0.5834]], "relaxed_in": "RPBE", "starting_structure": "a measured one from the Crystallography Open Database"}, "notes_on_the_results": {"notes": ["Optical vibrations at Γ in cm⁻¹, each with the element that has the largest share of its kinetic energy: 104 (100% O), 105 (66% Na), 132 (62% Na), 154 (92% O), 170 (67% Na), 247 (62% N), 797 (83% O), 1170 (64% N), 1295 (53% N). In a polar crystal these are the transverse frequencies.", "Each element's frequency in cm⁻¹, if one of its atoms moved in every primitive cell, all in step, with the other atoms held, as a root mean square over sites and directions: Na 116, N 800 and O 559. That leaves out the forces between an atom and its own copies, the nearest 3.8 Å away, so an atom that moved alone could be far faster. The root mean square of all the frequencies at Γ, with the three acoustic ones as zero, is 565 cm⁻¹."]}, "run_times": {"this_calculation": ["Our DFT code, RPBE DFPT Γ-point phonons with their ground state (4 atoms, 256 k-points): 13 s on 4 vCPUs (AMD EPYC)."]}}